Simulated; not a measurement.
{"formula": "BaSn(BO3)2", "space_group": "R-3", "property": "dielectric response", "method": {"name": "r²SCAN perturbation theory, at 0 K", "program": "dft", "known_error": "In our tests against measurements, in r²SCAN, electronic permittivities of main-group and closed-shell compounds were typically 4% too high (65 crystals), and static ones under 20 were 4% off (85, mostly measured at room temperature)."}, "notes": ["The indices and the reflectance, at normal incidence, hold well below the gap and above the vibrations, and the polarisability is by Clausius and Mossotti's relation. A single permittivity is a mean over directions, and the single index and the reflectance follow from the mean electronic permittivity. The principal indices are listed lowest first, and the birefringence is their spread.", "Tensors have x along a and y in the plane of a and b, and a Born tensor is that of the atom at its site's listed position, with a row for each direction of the field.", "The listed frequencies are harmonic, at Γ and transverse, with each degenerate set given once. Stability away from Γ wasn't calculated.", "The values leave out spin–orbit coupling.", "The remaining notes are on the crystal's structure and ground state.", "The gap in r²SCAN is typically 20 to 30% too narrow, by our tests."], "structure": {"cell": {"a": 5.039, "c": 17.624}, "sites": [["Ba", "3a", 0, 0, 0], ["Sn", "3b", 0, 0, 0.5], ["B", "6c", 0, 0, 0.2315], ["O", "18f", 0.0335, 0.4337, 0.9021]], "relaxed_in": "r²SCAN", "starting_structure": "a calculated one, made by putting other elements into a structure from the Materials Project or the Crystallography Open Database and relaxing it with the learned potential PET-OMat"}, "values": {"static_permittivity": 10.1, "electronic_permittivity": 3.04, "ionic_permittivity": 7.1, "refractive_index": 1.74, "principal_refractive_indices": [1.676, 1.778, 1.778], "birefringence": 0.102, "reflectance_below_the_gap": 0.074, "electronic_polarisability_Å3_per_formula_unit": 12.5, "static_permittivity_tensor": [[10.1, 0, 0], [0, 10.1, 0], [0, 0, 10.2]], "electronic_permittivity_tensor": [[3.16, 0, 0], [0, 3.16, 0], [0, 0, 2.81]], "born_charges_e": [{"site": "Ba", "mean": 2.75, "tensor": [[2.56, 0.03, 0], [-0.03, 2.56, 0], [0, 0, 3.12]]}, {"site": "Sn", "mean": 4.16, "tensor": [[4.39, -0.19, 0], [0.19, 4.39, 0], [0, 0, 3.7]]}, {"site": "B", "mean": 2.16, "tensor": [[2.98, 0.24, 0], [-0.24, 2.98, 0], [0, 0, 0.51]]}, {"site": "O", "mean": -1.87, "tensor": [[-2.17, -0.68, -0.31], [-0.57, -2.14, 0.08], [-0.31, 0.07, -1.31]]}], "infrared_active_frequencies_cm-1": [94, 99, 214, 226, 360, 366, 634, 739, 982, 1239], "permittivity_that_each_adds": [2.06, 2.02, 1.13, 0.0, 0.35, 0.93, 0.03, 0.09, 0.0, 0.49], "other_optical_frequencies_cm-1": [157, 193, 369, 405, 626, 754, 987, 1228], "highest_polar_longitudinal_frequency_cm-1": 1383}, "measured": ["Measured: static permittivity 8.5 (dolomite type, ceramic, at 1 MHz).", "Measured: static permittivity 8.5 (ceramic, commercial LTCC product).", "Measured: static permittivity 8.5 (low-temperature cofired ceramic)."], "ground_state": {"method": "r²SCAN", "program": "dft", "energy_above_hull_meV_per_atom": 0, "magnetic_order": "none"}, "notes_on_the_results": {"notes": ["Of the 7.10 that the ions add to the mean permittivity, 2.06 comes from the vibration at 94 cm⁻¹ (kinetic energy 59% Ba, 20% O and 18% Sn), 2.02 from that at 99 cm⁻¹ (47% O and 46% Ba) and 1.13 from that at 214 cm⁻¹ (71% O and 25% Sn). The polar vibrations' mean frequency, weighted by what each adds and taken over inverse squares, is 122 cm⁻¹.", "The lowest optical vibration's kinetic energy is 59% Ba, 20% O and 18% Sn, and the highest one's 73% B and 27% O.", "The structure's symmetry forbids piezoelectricity."]}, "run_times": {"this_property": ["r²SCAN DFPT Γ-point phonons, permittivity and Born charges with their ground state (10 atoms, 81 k-points, further k-points of its own for the field's response): 9 s on 16 vCPUs (AMD EPYC)."]}}